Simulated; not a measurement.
{"material": "amorphous Sb₄₂P₁₀Te₃₀Se₁₈", "family": "selector and phase-change alloys", "design": {"base": "Sb", "second": "Te", "second_percent": 30, "third": "Se", "third_percent": 18, "fourth": "P", "fourth_percent": 10}, "nominal_atomic_percent": {"P": 10.0, "Sb": 42.0, "Se": 18.0, "Te": 30.0}, "method": "One cell of this glass, which learned potentials quenched from the melt and DFT then relaxed. One cell's values scatter about the glass's. The melts were cooled under a load, which was chosen to bring six trial glasses near their measured densities. So fast a quench leaves more disorder than a real glass has, and the composition may really crystallise or unmix. VASP then calculated the cells in r²SCAN+rVV10 at one k-point, without spin. A cell counts as relaxed if no force is over 0.15 eV/Å. A learned potential proposes how the ions follow a strain or a field, and directions in which it slides are pinned. That can leave one cell's modulus a fifth too high. The moduli are Voigt's averages, an upper bound. Neighbours are counted within 0.4 Å of the sum of their covalent radii but not across four-membered rings, and their means are over the atoms. The mean bond length averages each kind of bond's median. The formation energy is from the elements' crystals and molecules, whose runs had their own cutoff and k-meshes, with no correction. The electrons' responses are plain r²SCAN's. The spectrum is of independent electrons on a finer mesh, with the empty bands raised by HSE06's shift. Tauc's line is fitted where α is 100,000 to 400,000 per cm. The index is at 1550 nm, from that spectrum alone. The index leaves out the defects' absorption, below the Tauc gap or under 0.25 eV in r²SCAN. A nearly gapless cell's index can be a fifth from the others'.", "check_against_measurements": {"summary": "Against measurements on chalcogenide films and glasses, this method's mean error, and its root-mean-square error in a change, were: density 3% low and 4% (32 cases, and 1 with no value); Young's modulus 14% low and 20% (32 cases); index 7% high and 11% (18 cases); dielectric constant κ 4% high and 24% (8 cases, and 2 with no value); Tauc gap 22% low and 29% (27 cases). Over amorphous materials of all sorts, they were 1% high and 2% for 50 bond lengths, and 1% high and 13% for 53 coordination numbers. Between like materials the Tauc gap did no better than predicting no change. There were too few cases to judge dielectric constant κ. No formation energy or thermal conductivity was compared.", "properties": {"density": {"bar": "met", "least_change_taken_as_resolved": "10%"}, "Young's modulus": {"bar": "missed, with an error in a change of 20%, against a bar of 13% and 44% for predicting no change", "least_change_taken_as_resolved": "22%"}, "refractive index": {"bar": "missed, with an error in a change of 11%, against a bar of 3.5% and 22% for predicting no change", "least_change_taken_as_resolved": "13%"}, "mean bond length": {"bar": "missed, with an error in a change of 2.7% among films, against a bar of 2% and 22% for predicting no change", "least_change_taken_as_resolved": "4%"}, "mean coordination number": {"bar": "missed, with an error in a change of 13% (15% among films), against a bar of 10% and 69% for predicting no change", "least_change_taken_as_resolved": "17%"}}, "failed": {"Tauc gap, between like materials": "an error in a change of 29%, against a bar of 9% and 24% for predicting no change"}}, "atoms_in_the_cell": {"P": 10, "Sb": 42, "Se": 18, "Te": 30}, "density_g_per_cm3": 5.639, "youngs_modulus_gpa": 23.723, "mean_coordination": 2.72, "mean_bond_length_angstrom": 2.782, "formation_energy_ev_per_atom": -0.023, "refractive_index": 5.413, "tauc_gap_ev": 0.459, "bulk_modulus_gpa": 19.693, "shear_modulus_gpa": 9.13, "hse06_gap_between_levels_at_gamma_ev": 0.762, "failures": ["It gave no response to a field. Its Born charges missed their sum rule by over 0.1 e an atom, as a stalled run's can, and it is left out."], "structure_from_the_learned_potential": {"cubic_cell_side_angstrom": 14.531, "positions_angstrom": {"P": [[6.991, 0.626, 9.414], [4.372, 2.362, 8.969], [9.428, 10.403, 8.342], [4.913, 0.512, 10.112], [8.039, 8.772, 8.895], [6.485, 2.592, 12.344], [7.624, 3.653, 9.619], [6.03, 4.357, 11.006], [8.087, 1.892, 10.931], [6.455, 2.454, 8.146]], "Sb": [[11.705, 2.367, 5.646], [4.272, 7.56, 1.924], [0.378, 8.609, 5.347], [0.986, 4.387, 4.04], [10.682, 0.234, 8.979], [10.983, 4.371, 2.547], [6.156, 8.465, 7.062], [9.714, 0.452, 3.8], [7.838, 0.166, 14.098], [8.121, 4.138, 4.172], [3.14, 1.513, 6.833], [6.706, 10.843, 0.099], [2.737, 5.999, 7.942], [12.707, 10.735, 13.388], [12.89, 5.07, 6.644], [11.386, 6.227, 13.751], [0.48, 13.289, 5.203], [14.408, 2.393, 9.194], [10.594, 11.862, 0.605], [8.771, 11.145, 5.969], [6.993, 9.644, 11.16], [11.6, 1.733, 13.996], [5.952, 12.946, 12.62], [2.503, 10.546, 14.351], [7.904, 4.094, 14.064], [9.122, 6.44, 9.483], [3.666, 3.694, 1.313], [13.916, 11.735, 2.986], [1.14, 2.887, 12.922], [0.858, 13.558, 11.385], [1.613, 9.688, 9.774], [2.565, 0.082, 0.658], [10.104, 6.336, 6.748], [9.551, 2.16, 1.393], [4.694, 13.17, 3.746], [5.641, 5.455, 4.739], [11.602, 9.055, 7.894], [4.191, 10.438, 4.594], [4.041, 12.986, 8.765], [2.814, 6.462, 12.714], [10.604, 9.481, 2.366], [13.717, 5.96, 10.743]], "Se": [[9.636, 6.231, 1.202], [4.808, 1.256, 1.124], [0.987, 2.152, 0.998], [3.713, 3.818, 13.215], [4.261, 12.207, 0.922], [6.262, 11.153, 6.758], [2.622, 0.721, 12.381], [4.962, 14.198, 6.461], [1.444, 4.473, 10.459], [12.334, 4.049, 9.21], [1.666, 14.162, 8.797], [10.149, 14.165, 12.989], [5.925, 5.109, 1.514], [12.81, 0.637, 7.466], [9.02, 3.972, 6.613], [0.864, 3.931, 6.599], [13.581, 1.256, 11.374], [2.353, 14.356, 3.651]], "Te": [[1.914, 11.201, 6.461], [7.089, 1.567, 4.152], [6.515, 9.391, 2.914], [14.508, 7.441, 8.152], [12.928, 8.728, 0.886], [7.229, 6.272, 12.165], [4.004, 8.15, 9.535], [13.662, 2.099, 3.645], [4.027, 3.116, 4.561], [4.761, 8.516, 13.818], [5.764, 5.416, 7.599], [10.334, 3.809, 12.352], [0.598, 8.456, 12.119], [7.452, 12.298, 10.322], [11.267, 8.065, 10.537], [1.699, 6.358, 0.742], [11.627, 12.498, 10.433], [2.815, 7.155, 5.296], [9.098, 13.905, 6.802], [11.898, 10.567, 4.677], [8.302, 7.876, 5.064], [0.175, 12.541, 14.316], [13.406, 6.465, 3.975], [13.121, 4.474, 0.55], [8.985, 9.526, 13.257], [13.214, 11.342, 8.51], [3.213, 11.551, 11.498], [7.938, 12.971, 1.894], [2.097, 9.629, 2.676], [12.15, 13.8, 2.077]]}}, "structure_relaxed_by_dft": {"cubic_cell_side_angstrom": 14.648, "positions_angstrom": {"P": [[7.072, 0.591, 9.448], [4.411, 2.277, 9.038], [9.523, 10.5, 8.434], [5.026, 0.507, 10.279], [8.184, 8.828, 8.936], [6.816, 2.438, 12.436], [7.584, 3.667, 9.623], [5.974, 4.076, 11.09], [8.267, 1.888, 10.838], [6.46, 2.38, 8.16]], "Sb": [[11.807, 2.384, 5.875], [4.351, 7.612, 1.957], [0.465, 8.765, 5.494], [0.642, 4.461, 3.955], [10.813, 0.322, 8.956], [11.103, 4.515, 2.457], [6.265, 8.487, 7.132], [9.595, 0.527, 3.653], [7.572, 0.078, 14.643], [8.23, 4.307, 4.175], [3.142, 1.292, 6.991], [6.898, 10.797, 0.031], [2.853, 6.102, 7.958], [12.673, 10.835, 13.403], [13.043, 4.977, 6.853], [11.729, 6.2, 13.642], [0.292, 13.432, 5.025], [14.512, 2.32, 9.322], [10.543, 11.859, 0.549], [8.919, 11.14, 6.012], [6.942, 9.647, 11.098], [11.513, 1.49, 14.119], [5.938, 12.885, 12.885], [2.624, 10.733, 14.559], [8.135, 4.211, 13.951], [9.344, 6.587, 9.641], [3.635, 3.783, 1.427], [14.076, 11.861, 2.748], [1.234, 2.777, 13.129], [0.825, 13.608, 11.543], [1.591, 9.707, 9.798], [2.585, 0.023, 0.857], [10.246, 6.424, 6.847], [9.521, 2.291, 1.316], [4.78, 13.529, 3.966], [5.641, 5.504, 4.709], [11.799, 9.29, 7.966], [4.206, 10.693, 4.671], [4.281, 12.984, 9.052], [3.032, 6.154, 12.627], [10.862, 9.458, 2.297], [13.901, 6.226, 11.022]], "Se": [[9.825, 6.303, 1.01], [4.814, 1.266, 1.227], [1.082, 2.212, 1.124], [3.871, 3.656, 13.392], [4.4, 12.384, 0.882], [6.418, 11.208, 6.756], [2.651, 0.556, 12.591], [5.119, 14.301, 6.544], [1.537, 4.698, 10.831], [12.501, 3.968, 9.359], [1.916, 14.272, 8.778], [9.769, 14.325, 13.195], [5.894, 5.401, 1.539], [13.081, 0.645, 7.567], [9.058, 4.095, 6.647], [0.821, 3.939, 6.512], [13.747, 1.26, 11.557], [2.329, 14.569, 3.789]], "Te": [[1.553, 11.39, 6.532], [7.08, 1.795, 4.167], [6.345, 9.485, 3.108], [0.032, 7.567, 8.169], [13.155, 8.829, 0.748], [6.88, 6.226, 12.125], [3.991, 8.172, 9.615], [13.508, 2.162, 3.642], [3.929, 3.324, 4.632], [4.821, 8.796, 13.988], [5.809, 5.462, 7.652], [10.52, 3.821, 12.353], [0.764, 8.42, 12.241], [7.375, 12.359, 10.379], [11.472, 8.28, 10.594], [1.797, 6.334, 0.516], [11.64, 12.726, 10.511], [2.993, 7.44, 5.416], [9.332, 13.968, 6.762], [12.23, 10.603, 4.517], [8.422, 7.925, 5.212], [14.628, 12.75, 14.203], [13.307, 6.509, 4.094], [13.268, 4.384, 0.504], [8.925, 9.398, 13.111], [13.35, 11.615, 8.643], [3.205, 11.611, 11.573], [7.993, 13.016, 2.487], [2.073, 9.931, 2.75], [12.053, 13.838, 1.955]]}}, "run_times": ["melt and quench on a learned NEP in LAMMPS, and an anneal on PET-MAD-S 1.6, 6 runs (100 atoms): 698 to 1,430 s each on 4 vCPUs (AMD EPYC, Intel Xeon).", "r²SCAN+rVV10 relaxation in VASP, 5 runs (100 atoms): 777 to 1,268 s each on 16 vCPUs (AMD EPYC, Intel Xeon).", "r²SCAN response to a field in VASP, 3 runs (100 atoms): 3,891 to 6,204 s each on 16 vCPUs (AMD EPYC).", "r²SCAN+rVV10 force constants in VASP, 2 runs (100 atoms): 612 to 1,088 s each on 16 vCPUs (AMD EPYC).", "r²SCAN+rVV10 elastic constants in VASP, 5 runs (100 atoms): 756 to 1,774 s each on 16 vCPUs (AMD EPYC, Intel Xeon).", "HSE06 levels in VASP, 4 runs (100 atoms): 160 to 289 s each on 16 vCPUs (AMD EPYC, Intel Xeon).", "r²SCAN optical spectrum in VASP, 4 runs (100 atoms): 387 to 904 s each on 16 vCPUs (AMD EPYC, Intel Xeon).", "r²SCAN response to a field in VASP, with no result: 177 s on 16 vCPUs (AMD EPYC)."]}